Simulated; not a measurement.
{"formula": "ZnGaAlO4", "space_group": "Imma", "property": "point defect", "of": {"defect": "Mg on Ga's site"}, "method": {"name": "HSE06 supercell at one k-point, with the atoms held where r²SCAN left them after a search in PBEsol, and corrected for its size", "program": "VASP 6.6.1, with our DFT code for the band gap and the permittivities, and pydefect 0.10.1 for the correction", "known_error": "Only two deep acceptors' levels were checked, which were 0.06 and 0.13 eV deeper than measured; it binds localised holes less deeply than our study in r²SCAN, by up to 2 eV in the widest gaps."}, "notes": ["Charges from +1 to −1 were calculated, in a supercell of 84 atoms whose images lie 10.0 Å apart. There, at one mean-value k-point, away from Γ, VASP relaxed nine defect structures with PBEsol, and then, with r²SCAN, the best at each charge that the defect held. A relaxation stops, often at its first step in the second functional, once it is predicted to gain under 4 meV more in the first or 8 meV in the second, and that gain is counted. One that runs out of steps may have up to 50 meV left. The size correction (after Kumagai and Oba) uses a static permittivity of 9.4 to 9.7 by axis.", "Only the nearest neighbours are listed, so longer bonds may be left out.", "The remaining notes are on the crystal's structure and ground state.", "The gap in r²SCAN is typically 20 to 30% too narrow, by our tests."], "caution": "Some of these results are doubtful; see the notes after them.", "values": {"host_band_gap_eV": 5.1, "stable_charges": [0, -1], "further_charges_may_be_stable": true, "transition_levels": [{"charges": "0/-1", "above_valence_band_eV": null, "below_conduction_band_eV": null}]}, "structure": {"cell": {"a": 5.76, "b": 5.835, "c": 8.22}, "sites": [["Zn", "4e", 0, 0.25, 0.6266], ["Ga", "4a", 0, 0, 0], ["Al", "4c", 0.25, 0.25, 0.25], ["O", "8h", 0, 0.0309, 0.2414], ["O", "8i", 0.2298, 0.25, 0.0176]], "relaxed_in": "r²SCAN", "starting_structure": "a calculated one from the Alexandria database"}, "ground_state": {"method": "r²SCAN", "program": "our DFT code", "energy_above_hull_meV_per_atom": 8, "magnetic_order": "none"}, "notes_on_the_results": {"notes": ["VASP then ran HSE06 on two of the defect's structures and on the perfect cell, with the atoms held. Those are the states that were stable in r²SCAN or might become so, and the hybrid hasn't tested any other charge. The valence-band top is the perfect cell's highest level, moved by r²SCAN's step from its k-point to the true top, and the gap of 5.1 eV is HSE06's by our DFT code.", "As the Fermi level rises through the gap, the defect's charge goes from 0 to −1. (0/−1) isn't settled: at a charge of 0, the study in r²SCAN, with self-interaction taken out, traps its hole, and the hybrid binds it less than that study does, and by under 0.6 eV if at all, on a structure from that study. It isn't known whether the defect can turn positive.", "Counting from the valence-band top, the study from r²SCAN's energies, in the same gap, has (0/−1) at 1.14 eV. That study's energy at a charge of 0 isn't plain r²SCAN's, whose self-interaction tends to spread a carrier. The trapped hole's energy is taken from its orbital, as calculated in the same structure without that carrier.", "At a charge of −1, it has 6 O at 2.04 Å, where Ga had 6 O at 1.98 Å.", "With self-interaction taken out, the study in r²SCAN traps a hole 1.14 eV from the valence-band top, at a charge of 0. Methods can differ by half an eV or more on such a carrier, even on one structure.", "These further numbers aren't settled. A state at a charge of 0 isn't counted, since a carrier is bound less than in r²SCAN with its self-interaction taken out. If it is counted, then by HSE06's own states, at 0 and −1, (0/−1) lies 0.55 eV above the valence-band top.", "No starting structure put a second hole into the first one's distortion, so a state with two may lie lower than any here, which would deepen its level or add one.", "HSE06 often makes so wide a gap too narrow, by a few tenths of an eV or, in the widest, by over 2 eV, so levels may lie further from one edge or both than is given, and one just inside the true gap may be missed."]}, "run_times": {"this_property": ["Our DFT code, r²SCAN single point (14 atoms, 4×4×4 k-mesh): 5 s on 4 vCPUs (Intel Xeon 6975P-C).", "Our DFT code, HSE06 single point with band energies (14 atoms, 48 k-points, bands at 2 k-points): 25 s on 16 vCPUs (Intel Xeon).", "Our DFT code, r²SCAN single point with band energies (14 atoms, 5×5×5 k-mesh, bands at 4 k-points): 9 s on 4 vCPUs (Intel Xeon 6975P-C).", "Our DFT code, r²SCAN DFPT Γ-point phonons, permittivity and Born charges with their ground state (14 atoms, 4×4×4 k-mesh, further k-points of its own for the field's response): 63 s on 4 vCPUs (Intel Xeon 6975P-C).", "pydefect, finite-size charge corrections, 16 runs: 2 to 5 s each on 4 vCPUs, summing to 55 s.", "Its runs, timed or not, include those on the perfect crystal, and the semilocal search for the defect's structures."]}}